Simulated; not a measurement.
{"formula": "K4EuP2S8", "space_group": "Ibam", "property": "Raman spectrum", "method": {"name": "harmonic modes at Γ, from force constants by displacements in r²SCAN+rVV10, and Raman tensors by perturbation theory in PBEsol, with Placzek's formula for a powder's areas at 532 nm and 300 K, off resonance", "program": "The DFT code, with our own scripts for the modes, their symmetries and their areas", "known_error": "In our tests on 11 magnets with a gap, ten of them with a U, half of 62 measured Raman lines were met within 1.2%, and nine in ten within 3.8%."}, "notes": ["Strongest means of largest area. Widths aren't calculated, and a narrow line may stand taller.", "At third order the DFT code takes a magnet only in a GGA without a U, whose gap is usually far too narrow, and the response may then be several times too large. So the lines' areas, the permittivity and any longitudinal frequency are unsettled, and nothing that rests on them counts as a value.", "Only a few kinds of bond are examined in naming a mode's motion, so it may also stretch others.", "Scattering by magnons is left out.", "The remaining notes are on the crystal's structure and ground state.", "r²SCAN can make the volume of a compound of divalent Eu 5% too small.", "r²SCAN puts europium's filled 4f states too high, so the real gap may be much wider than r²SCAN's.", "r²SCAN+rVV10 can choose the wrong magnetic order, or give one to a crystal that really has none."], "caution": "Some of these results are doubtful; see the notes after them.", "structure": {"cell": {"a": 8.722, "b": 17.993, "c": 9.676}, "sites": [["K", "8g", 0, 0.2425, 0.25], ["K", "8j", 0.122, 0.4175, 0], ["Eu", "4a", 0, 0, 0.25], ["P", "8j", 0.2042, 0.1292, 0], ["S", "8j", 0.0267, 0.8949, 0], ["S", "8j", 0.2457, 0.2403, 0], ["S", "16k", 0.2026, 0.4195, 0.3289]], "relaxed_in": "r²SCAN+rVV10", "starting_structure": "a measured one from the Crystallography Open Database"}, "values": {"lines_allowed_by_symmetry": 45, "strongest_line_cm-1": null, "strongest_line_percent_of_area": null, "strongest_line_efficiency_1e-9_per_cm_per_sr": null, "total_efficiency_1e-9_per_cm_per_sr": null, "lines": [{"frequency_cm-1": 51, "symmetry": "B3g", "area_percent_of_strongest": null, "kinetic_energy_and_motion": "S 60%, K 38%; turns PS₄ groups"}, {"frequency_cm-1": 55, "symmetry": "B2g", "area_percent_of_strongest": null, "kinetic_energy_and_motion": "K 75%, Eu 16%"}, {"frequency_cm-1": 58, "symmetry": "B1g", "area_percent_of_strongest": null, "kinetic_energy_and_motion": "S 66%, K 21%; shifts PS₄ groups"}, {"frequency_cm-1": 62, "symmetry": "Ag", "area_percent_of_strongest": null, "kinetic_energy_and_motion": "K 97%"}, {"frequency_cm-1": 62, "symmetry": "B2g", "area_percent_of_strongest": null, "kinetic_energy_and_motion": "S 51%, Eu 35%"}, {"frequency_cm-1": 66, "symmetry": "B3g", "area_percent_of_strongest": null, "kinetic_energy_and_motion": "Eu 77%, S 21%"}, {"frequency_cm-1": 72, "symmetry": "B1g", "area_percent_of_strongest": null, "kinetic_energy_and_motion": "Eu 49%, S 33%"}, {"frequency_cm-1": 76, "symmetry": "B3g", "area_percent_of_strongest": null, "kinetic_energy_and_motion": "K 50%, S 39%"}, {"frequency_cm-1": 81, "symmetry": "B1g", "area_percent_of_strongest": null, "kinetic_energy_and_motion": "K 64%, S 17%, Eu 15%"}, {"frequency_cm-1": 84, "symmetry": "B2g", "area_percent_of_strongest": null, "kinetic_energy_and_motion": "S 47%, Eu 34%, K 17%"}, {"frequency_cm-1": 90, "symmetry": "Ag", "area_percent_of_strongest": null, "kinetic_energy_and_motion": "K 47%, S 46%"}, {"frequency_cm-1": 94, "symmetry": "Ag", "area_percent_of_strongest": null, "kinetic_energy_and_motion": "K 59%, S 31%"}, {"frequency_cm-1": 97, "symmetry": "B2g", "area_percent_of_strongest": null, "kinetic_energy_and_motion": "K 48%, S 43%"}, {"frequency_cm-1": 98, "symmetry": "B1g", "area_percent_of_strongest": null, "kinetic_energy_and_motion": "K 64%, S 19%"}, {"frequency_cm-1": 103, "symmetry": "B1g", "area_percent_of_strongest": null, "kinetic_energy_and_motion": "K 52%, S 27%"}, {"frequency_cm-1": 106, "symmetry": "B3g", "area_percent_of_strongest": null, "kinetic_energy_and_motion": "K 56%, S 32%"}, {"frequency_cm-1": 112, "symmetry": "B3g", "area_percent_of_strongest": null, "kinetic_energy_and_motion": "K 76%, S 23%"}, {"frequency_cm-1": 113, "symmetry": "B2g", "area_percent_of_strongest": null, "kinetic_energy_and_motion": "S 77%, K 17%; turns PS₄ groups"}, {"frequency_cm-1": 114, "symmetry": "Ag", "area_percent_of_strongest": null, "kinetic_energy_and_motion": "S 61%, K 31%"}, {"frequency_cm-1": 123, "symmetry": "B2g", "area_percent_of_strongest": null, "kinetic_energy_and_motion": "S 53%, K 30%; shifts PS₄ groups"}, {"frequency_cm-1": 124, "symmetry": "B1g", "area_percent_of_strongest": null, "kinetic_energy_and_motion": "K 68%, S 32%"}, {"frequency_cm-1": 137, "symmetry": "B3g", "area_percent_of_strongest": null, "kinetic_energy_and_motion": "S 60%, K 29%; turns PS₄ groups"}, {"frequency_cm-1": 138, "symmetry": "Ag", "area_percent_of_strongest": null, "kinetic_energy_and_motion": "S 64%, K 27%"}, {"frequency_cm-1": 148, "symmetry": "B1g", "area_percent_of_strongest": null, "kinetic_energy_and_motion": "K 55%, S 42%"}, {"frequency_cm-1": 151, "symmetry": "B1g", "area_percent_of_strongest": null, "kinetic_energy_and_motion": "K 60%, S 31%"}, {"frequency_cm-1": 154, "symmetry": "B3g", "area_percent_of_strongest": null, "kinetic_energy_and_motion": "S 47%, K 45%"}, {"frequency_cm-1": 154, "symmetry": "Ag", "area_percent_of_strongest": null, "kinetic_energy_and_motion": "S 55%, K 38%"}, {"frequency_cm-1": 202, "symmetry": "B2g", "area_percent_of_strongest": null, "kinetic_energy_and_motion": "S 98%; bends PS₄ groups"}, {"frequency_cm-1": 202, "symmetry": "B3g", "area_percent_of_strongest": null, "kinetic_energy_and_motion": "S 96%; bends PS₄ groups"}, {"frequency_cm-1": 203, "symmetry": "B1g", "area_percent_of_strongest": null, "kinetic_energy_and_motion": "S 91%; bends PS₄ groups"}, {"frequency_cm-1": 205, "symmetry": "Ag", "area_percent_of_strongest": null, "kinetic_energy_and_motion": "S 98%; bends PS₄ groups"}, {"frequency_cm-1": 262, "symmetry": "B1g", "area_percent_of_strongest": null, "kinetic_energy_and_motion": "S 83%, P 16%; bends PS₄ groups"}, {"frequency_cm-1": 266, "symmetry": "Ag", "area_percent_of_strongest": null, "kinetic_energy_and_motion": "S 84%, P 15%; bends PS₄ groups"}, {"frequency_cm-1": 267, "symmetry": "B2g", "area_percent_of_strongest": null, "kinetic_energy_and_motion": "S 85%, P 15%; bends PS₄ groups"}, {"frequency_cm-1": 270, "symmetry": "B3g", "area_percent_of_strongest": null, "kinetic_energy_and_motion": "S 83%, P 17%; bends PS₄ groups"}, {"frequency_cm-1": 275, "symmetry": "B1g", "area_percent_of_strongest": null, "kinetic_energy_and_motion": "S 83%, P 16%; bends PS₄ groups"}, {"frequency_cm-1": 279, "symmetry": "Ag", "area_percent_of_strongest": null, "kinetic_energy_and_motion": "S 86%; bends PS₄ groups"}, {"frequency_cm-1": 422, "symmetry": "B1g", "area_percent_of_strongest": null, "kinetic_energy_and_motion": "S 100%; stretches P–S symmetrically"}, {"frequency_cm-1": 428, "symmetry": "Ag", "area_percent_of_strongest": null, "kinetic_energy_and_motion": "S 99%; stretches P–S symmetrically"}, {"frequency_cm-1": 544, "symmetry": "B1g", "area_percent_of_strongest": null, "kinetic_energy_and_motion": "P 62%, S 38%; stretches P–S antisymmetrically"}, {"frequency_cm-1": 545, "symmetry": "Ag", "area_percent_of_strongest": null, "kinetic_energy_and_motion": "P 63%, S 37%; stretches P–S antisymmetrically"}, {"frequency_cm-1": 554, "symmetry": "B2g", "area_percent_of_strongest": null, "kinetic_energy_and_motion": "P 62%, S 38%; stretches P–S antisymmetrically"}, {"frequency_cm-1": 561, "symmetry": "B3g", "area_percent_of_strongest": null, "kinetic_energy_and_motion": "P 62%, S 38%; stretches P–S antisymmetrically"}, {"frequency_cm-1": 564, "symmetry": "B1g", "area_percent_of_strongest": null, "kinetic_energy_and_motion": "P 62%, S 38%; stretches P–S antisymmetrically"}, {"frequency_cm-1": 579, "symmetry": "Ag", "area_percent_of_strongest": null, "kinetic_energy_and_motion": "P 62%, S 37%; stretches P–S antisymmetrically"}], "optical_modes_by_where_symmetry_allows_them": {"Raman": "12Ag + 14B1g + 9B2g + 10B3g", "infrared": "9B1u + 12B2u + 13B3u", "neither Raman nor infrared": "8Au"}, "mean_electronic_permittivity_in_PBEsol": null}, "ground_state": {"method": "r²SCAN+rVV10", "program": "dft", "energy_above_hull_meV_per_atom": 0, "magnetic_order": "ferromagnetic", "kind_of_order_is_decided_in_this_method": false}, "notes_on_the_results": {"notes": ["By the unsettled areas, the line of largest area, at 428 cm⁻¹ and of symmetry Ag, has an efficiency of 5733 × 10⁻⁹ per cm and steradian, and 41% of the area of all the lines. Together, they have 14151 × 10⁻⁹ per cm and steradian.", "In the vibration at 428 cm⁻¹, with the largest move of an atom taken as 0.1 Å, the first-order changes of length include +0.08 to +0.11 Å for P–S (2.03 to 2.06 Å long, and changing most at 2.06) and −0.11 to +0.02 Å for K–S (3.09 to 3.47 Å long, and changing most at 3.09).", "For the three strongest lines by the unsettled areas, the sites with at least 15% of the kinetic energy are: S3 (48%), S1 (30%) and S2 (22%) in the Ag line at 428 cm⁻¹; S3 (37%), S2 (30%), S1 (18%) and P (15%) in the Ag line at 266 cm⁻¹; S1 (48%), S3 (31%) and S2 (18%) in the Ag line at 205 cm⁻¹. An element's sites are numbered in the structure's order.", "With a least direct gap of only 0.56 eV in PBEsol, the Raman strengths are rough, and in our test a gap of 1.2 eV gave ZnO the wrong strongest line. They grow fast as a gap narrows, so any error in the gap shows in them, and a laser of 2.33 eV that is near the real gap, or above it, gives other strengths, by resonance.", "In its harmonic spectrum, by frozen waves, a mode at Γ or on the zone's boundary is too soft, beside the calculation's noise, to be sure of its frequency or that it's real.", "The remaining notes are on the crystal's structure and ground state.", "The magnetic order is undecided, since the lowest states are too close to rank with confidence."]}, "run_times": {"this_property": ["r²SCAN+rVV10 finite-difference Γ-point phonons with their ground state, 2 runs (30 atoms, spin-polarised): 21 min (32 k-points) and 64 min (135 k-points) on 16 vCPUs (Intel Xeon).", "PBEsol single point, 2 runs (30 atoms, 16 k-points, spin-polarised): 28 to 40 s each on 4 vCPUs (Intel Xeon).", "PBEsol single point (30 atoms, 72 k-points, spin-polarised): 39 s on 16 vCPUs (Intel Xeon).", "PBEsol DFPT Raman tensors and χ⁽²⁾ with their ground state (30 atoms, 3×3×3 k-mesh, 4×4×4 k-mesh for the field's response in a reduced basis, spin-polarised): 51 min on 32 vCPUs (Intel Xeon).", "PBEsol single point with band energies, 2 runs (30 atoms, 72 k-points, spin-polarised): 55 s (bands at 30 k-points) and 68 s (bands at 60 k-points) on 16 vCPUs (Intel Xeon).", "Together these used 51 vCPU-hours."]}}